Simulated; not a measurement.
{"material": "Pnma GeSe(100) on Aea2 Si₂CN₄(100)", "family": "junctions of semiconductors and insulators", "design": {"substrate": "Si2CN4", "film": "GeSe", "fit": 1}, "method": "One abrupt interface between two stoichiometric slabs in vacuum, at 0 K, with the film strained to the substrate. Indices are on the axes of each space group's standard setting. Each crystal was relaxed beforehand in r²SCAN+rVV10 in VASP. The learned potential PET-MAD ranked its faces and endings, and with D3 chose the arrangement, and but for magnetic metals and some other magnets set the film's thinning and inner displacements and each slab's far face, which DFT holds as they are. r²SCAN+rVV10 in our DFT code (PAW, 480 eV, dipole correction) relaxed up to 6 Å on each side of the interface, and the same atoms of each slab alone, for up to three pairs of endings. The values are those of the pair with the highest work of separation less the cost of its two cuts, which is the potential's less what the bare slabs gain in DFT. Band edges are those of the unstrained bulk crystals in HSE06, plus any spin–orbit shift from r²SCAN in VASP, lined up by the atoms' potentials in each slab's middle, and followed to the interface along any field there.", "check_against_measurements": {"summary": "The valence offsets were compared with published measurements on 103 pairs, whatever face was measured, and the conduction offsets on 40, many of them derived from measured gaps. They were 0.91 and 0.93 eV off (root mean square). Half of the valence offsets were within 0.38 eV, but 19 missed by over 1 eV, and the worst by 3.9 eV. Sorted afterwards, those with a face that is said to be made neutral by a partly filled plane, or with a warning of a field, did no better than predicting no change, and those with a gap of over 6 eV were about 1.2 eV off. The work and the dipole are unchecked. About a fifth of the library was added after this comparison: most of its magnets, ordered alloys and semimetals, every crystal of over 24 atoms, and those with Pr, Nd or a noble gas.", "properties": {"valence offset": {"bar": "missed, with a mean error in a change of 0.92 eV, against a bar of 0.35 and 1.76 for predicting no change", "least_change_taken_as_resolved": "0.95 eV"}, "conduction offset": {"bar": "missed, with a mean error in a change of 0.70 eV, against a bar of 0.35 and 1.42 for predicting no change", "least_change_taken_as_resolved": "0.95 eV"}}}, "known_limit": "Our DFT code often warns that a k-mesh, which is shifted off Γ, lacks the crystal's symmetry. For 107 bulk crystals with that warning, the HSE06 gaps were within 0.1 eV of VASP's. Its effect on the slabs is untested.", "warnings": ["Nothing tests how far the two crystals would react in time, or whether this interface could be grown. Other faces, endings or oxygen contents can give very different values."], "caution": "Some of these results are doubtful; see the notes after them.", "substrate": {"formula": "Si2CN4", "space_group": "Aea2", "lattice_lengths_A": [5.447, 13.937, 4.835], "face": "(100)", "cells_in_the_ending": 1, "outer_planes_before_relaxing": "SiN, CN₂ at 0.7 Å, SiN at 1.3 Å, SiN at 2.8 Å", "on_the_relaxed_bare_face": "each element's outermost atom lies at a depth of 0.0 Å for N, 0.4 Å for C and 0.5 Å for Si", "hse06_gap_eV": 5.77, "r2scan_rvv10_gap_without_spin_orbit_coupling_eV": 4.9, "spin_orbit_coupling_included": false, "bare_ionisation_energy_eV": 7.69, "bare_electron_affinity_eV": 1.92}, "film": {"formula": "GeSe", "space_group": "Pnma", "lattice_lengths_A": [10.904, 3.785, 4.571], "face": "(100)", "cells_in_the_ending": 1, "outer_planes_before_relaxing": "GeSe, GeSe at 2.6 Å", "on_the_relaxed_bare_face": "each element's outermost atom lies at a depth of 0.0 Å for Ge and 0.2 Å for Se", "note": "The lattice lengths are the unstrained crystal's, and the bare levels the strained film's.", "hse06_gap_eV": 1.33, "r2scan_rvv10_gap_without_spin_orbit_coupling_eV": 1.04, "spin_orbit_coupling_included": true, "bare_ionisation_energy_eV": 4.93, "bare_electron_affinity_eV": 3.6}, "fit": "4 cells of GeSe(100) on 2 of Si₂CN₄(100), with [010] along [011], in 67.4 Å² and 178 atoms; the film is strained by +1.8% and −4.4% in the plane and +0.5% along its normal", "values": {"valence_offset_eV": 2.34, "conduction_offset_eV": -2.1, "work_of_separation_J_per_m2": 0.72, "shortest_distance_across_A": 1.91, "interface_dipole_eV": -0.42, "alignment": "straddling (type I), with the lower conduction edge in GeSe and the higher valence edge in GeSe"}, "standard_errors": {}, "definitions": {"valence_offset_eV": "The film's valence edge less the substrate's.", "conduction_offset_eV": "The film's conduction edge less the substrate's.", "work_of_separation_J_per_m2": "The energy to part the interface into two relaxed slabs, with the film still strained.", "shortest_distance_across_A": "The shortest distance between an atom of the substrate and one of the film.", "interface_dipole_eV": "How far joining raises the film's levels against the substrate's, from where a common vacuum level puts them."}, "search": ["the learned potential PET-MAD, with D3's dispersion, relaxed 32 placings, and has a work of separation of 0.73 J/m² for this one", "Si₂CN₄ ends, before relaxing and in one cell of its face, in SiN, CN₂ at 0.7 Å, SiN at 1.3 Å, SiN at 2.8 Å", "GeSe ends, before relaxing and in one cell of its face, in GeSe, GeSe at 2.6 Å"], "other_endings": [], "bonding": "shortest distance across 1.91 Å (Ge–N, the film's atom first); contacts within 1.17 times their covalent radii and 0.7 Å of both atoms' shortest: Ge–N 3.0 per nm² at 1.91–1.93 Å, Ge–Si 3.0 per nm² at 2.47–2.57 Å", "structure": {"cell_A": [[-2.418, 6.968, 0.0], [-9.67, 0.0, 0.0], [0.0, 0.0, 60.48]], "symbols": "N Si N C N Si N N Si N C N Si N N Si N C N Si N N Si N C N Si N N Si N C N Si N N Si N C N Si N N Si N C N Si N N Si N C N Si N N Si N C N Si N N Si N C N Si N N Si N C N Si N N Si N C N Si N N Si N C N Si N N Si N C N Si N Ge Se Se Ge Ge Se Se Ge Ge Se Se Ge Ge Se Se Ge Ge Se Se Ge Ge Se Se Ge Ge Se Se Ge Ge Se Se Ge Ge Se Se Ge Ge Se Se Ge Ge Se Se Ge Ge Se Se Ge Ge Se Se Ge Ge Se Se Ge Ge Se Se Ge Ge Se Se Ge Ge Se Se Ge Ge Se Se Ge Ge Se Se Ge Ge Se Se Ge", "substrate_atoms": 98, "positions_from_the_learned_potential_A": [[-10.4, 2.68, 7.85], [-2.22, 2.33, 8.34], [-2.95, 0.84, 8.28], [-5.12, 6.6, 8.31], [-9.82, 5.42, 8.34], [-9.69, 3.79, 8.87], [-3.17, 3.5, 9.14], [-10.41, 3.74, 10.48], [-2.42, 4.1, 10.6], [-2.69, 5.76, 10.78], [-2.63, 6.93, 11.08], [-9.9, 1.13, 11.37], [-9.67, 2.79, 11.71], [-3.16, 3.19, 11.87], [-10.41, 3.17, 13.22], [-2.41, 2.82, 13.37], [-2.69, 1.2, 13.76], [-2.66, 0.0, 13.9], [-9.94, 5.77, 14.04], [-9.66, 4.15, 14.43], [-3.15, 3.8, 14.58], [-10.41, 3.8, 15.94], [-2.41, 4.15, 16.1], [-2.69, 5.77, 16.48], [-0.24, 0.0, 16.62], [-9.94, 1.2, 16.76], [-9.66, 2.82, 17.15], [-3.15, 3.17, 17.3], [-10.41, 3.17, 18.67], [-2.41, 2.82, 18.82], [-2.69, 1.2, 19.21], [-2.66, 0.0, 19.35], [-9.94, 5.77, 19.49], [-9.66, 4.15, 19.87], [-3.15, 3.8, 20.03], [-10.4, 3.78, 21.4], [-2.41, 4.1, 21.55], [-2.69, 5.69, 22.06], [-2.69, 6.9, 22.08], [-10.01, 1.13, 22.11], [-9.68, 2.73, 22.55], [-3.14, 3.04, 22.7], [-10.41, 3.04, 24.12], [-2.42, 2.66, 24.21], [-2.63, 0.99, 24.54], [-5.09, 6.77, 24.69], [-9.25, 5.52, 24.92], [-9.51, 3.9, 25.34], [-3.19, 3.63, 25.42], [-5.57, 2.68, 7.85], [-7.06, 2.33, 8.34], [-7.78, 0.84, 8.28], [-9.96, 6.6, 8.31], [-4.99, 5.42, 8.34], [-4.86, 3.79, 8.87], [-8.01, 3.5, 9.14], [-5.57, 3.74, 10.48], [-7.25, 4.1, 10.6], [-7.52, 5.76, 10.78], [-7.47, 6.93, 11.08], [-5.06, 1.13, 11.37], [-4.83, 2.79, 11.71], [-8.0, 3.19, 11.87], [-5.57, 3.17, 13.22], [-7.25, 2.82, 13.37], [-7.53, 1.2, 13.76], [-7.5, 0.0, 13.9], [-5.11, 5.77, 14.04], [-4.83, 4.15, 14.43], [-7.99, 3.8, 14.58], [-5.57, 3.8, 15.94], [-7.25, 4.15, 16.1], [-7.53, 5.77, 16.48], [-5.08, 0.0, 16.62], [-5.11, 1.2, 16.76], [-4.83, 2.82, 17.15], [-7.99, 3.17, 17.3], [-5.57, 3.17, 18.67], [-7.25, 2.82, 18.82], [-7.53, 1.2, 19.21], [-7.5, 0.0, 19.35], [-5.11, 5.77, 19.49], [-4.83, 4.15, 19.87], [-7.99, 3.8, 20.03], [-5.57, 3.76, 21.39], [-7.25, 4.08, 21.55], [-7.54, 5.67, 22.04], [-7.47, 6.87, 22.0], [-5.05, 1.11, 21.96], [-4.81, 2.69, 22.5], [-8.0, 3.03, 22.7], [-5.56, 2.89, 24.06], [-7.24, 2.45, 24.12], [-7.42, 0.75, 24.15], [-9.56, 6.63, 24.56], [-5.19, 5.57, 24.82], [-4.86, 3.96, 25.24], [-7.97, 3.14, 25.51], [-6.81, 0.73, 52.63], [-10.25, 5.37, 52.41], [-6.33, 1.0, 50.15], [-6.52, 6.83, 49.92], [-7.94, 0.24, 47.09], [-8.15, 6.06, 46.82], [-4.22, 1.7, 44.58], [-7.64, 6.33, 44.31], [-6.8, 0.69, 41.61], [-10.22, 5.31, 41.34], [-6.29, 0.96, 39.1], [-6.49, 6.78, 38.83], [-7.94, 0.24, 36.13], [-8.15, 6.06, 35.86], [-4.22, 1.7, 33.62], [-7.64, 6.33, 33.35], [-6.95, 0.65, 30.52], [-10.33, 5.34, 30.33], [-6.52, 1.04, 27.83], [-6.66, 6.86, 27.77], [-8.02, 4.21, 52.63], [-9.04, 1.88, 52.41], [-7.54, 4.49, 50.15], [-5.31, 3.34, 49.92], [-9.15, 3.72, 47.09], [-6.94, 2.58, 46.82], [-5.43, 5.19, 44.58], [-6.43, 2.85, 44.31], [-8.01, 4.17, 41.61], [-9.01, 1.83, 41.34], [-7.5, 4.44, 39.1], [-5.28, 3.3, 38.83], [-9.15, 3.72, 36.13], [-6.94, 2.58, 35.86], [-5.43, 5.19, 33.62], [-6.43, 2.85, 33.35], [-8.24, 4.1, 30.71], [-9.21, 1.71, 30.32], [-8.03, 4.64, 28.19], [-6.61, 3.32, 26.87], [-2.58, 2.47, 52.63], [-3.6, 0.14, 52.41], [-2.1, 2.74, 50.15], [-9.54, 1.6, 49.92], [-3.71, 1.98, 47.09], [-1.5, 0.84, 46.82], [-9.66, 3.45, 44.58], [-0.99, 1.1, 44.31], [-2.57, 2.43, 41.61], [-3.57, 0.09, 41.34], [-2.06, 2.7, 39.1], [-9.51, 1.56, 38.83], [-3.71, 1.98, 36.13], [-1.5, 0.84, 35.86], [-9.66, 3.45, 33.62], [-0.99, 1.1, 33.35], [-2.85, 2.34, 30.71], [-6.14, 6.94, 30.26], [-2.31, 2.23, 28.16], [-9.6, 1.34, 27.83], [-3.79, 5.96, 52.63], [-4.81, 3.63, 52.41], [-3.31, 6.23, 50.15], [-10.75, 5.08, 49.92], [-4.92, 5.46, 47.09], [-2.71, 4.32, 46.82], [-10.87, 6.93, 44.58], [-2.2, 4.59, 44.31], [-3.77, 5.92, 41.61], [-4.78, 3.57, 41.34], [-3.27, 6.18, 39.1], [-10.72, 5.04, 38.83], [-4.92, 5.46, 36.13], [-2.71, 4.32, 35.86], [-10.87, 6.93, 33.62], [-2.2, 4.59, 33.35], [-3.88, 5.67, 30.46], [-4.95, 3.49, 30.21], [-3.31, 5.91, 27.82], [-1.96, 4.14, 26.78]], "relaxed_positions_A": [[-10.4, 2.68, 7.85], [-2.22, 2.33, 8.34], [-2.95, 0.84, 8.28], [-5.12, 6.6, 8.31], [-9.82, 5.42, 8.34], [-9.69, 3.79, 8.87], [-3.17, 3.5, 9.14], [-10.41, 3.74, 10.48], [-2.42, 4.1, 10.6], [-2.69, 5.76, 10.78], [-2.63, 6.93, 11.08], [-9.9, 1.13, 11.37], [-9.67, 2.79, 11.71], [-3.16, 3.19, 11.87], [-10.41, 3.17, 13.22], [-2.41, 2.82, 13.37], [-2.69, 1.2, 13.76], [-2.66, 0.0, 13.9], [-9.94, 5.77, 14.04], [-9.66, 4.15, 14.43], [-3.15, 3.8, 14.58], [-10.41, 3.8, 15.94], [-2.41, 4.15, 16.1], [-2.69, 5.77, 16.48], [-0.24, 0.0, 16.62], [-9.94, 1.2, 16.76], [-9.66, 2.82, 17.15], [-3.15, 3.17, 17.3], [-10.41, 3.17, 18.67], [-2.41, 2.82, 18.82], [-2.69, 1.2, 19.21], [-2.66, 0.0, 19.35], [-9.94, 5.77, 19.49], [-9.66, 4.15, 19.87], [-3.15, 3.8, 20.03], [-10.4, 3.79, 21.4], [-2.41, 4.1, 21.56], [-2.71, 5.7, 22.05], [-2.7, 6.9, 22.06], [-10.02, 1.14, 22.08], [-9.68, 2.73, 22.55], [-3.13, 3.04, 22.7], [-10.41, 3.02, 24.12], [-2.42, 2.64, 24.22], [-2.67, 0.98, 24.55], [-5.09, 6.75, 24.68], [-9.28, 5.51, 24.89], [-9.52, 3.9, 25.34], [-3.18, 3.61, 25.43], [-5.57, 2.68, 7.85], [-7.06, 2.33, 8.34], [-7.78, 0.84, 8.28], [-9.96, 6.6, 8.31], [-4.99, 5.42, 8.34], [-4.86, 3.79, 8.87], [-8.01, 3.5, 9.14], [-5.57, 3.74, 10.48], [-7.25, 4.1, 10.6], [-7.52, 5.76, 10.78], [-7.47, 6.93, 11.08], [-5.06, 1.13, 11.37], [-4.83, 2.79, 11.71], [-8.0, 3.19, 11.87], [-5.57, 3.17, 13.22], [-7.25, 2.82, 13.37], [-7.53, 1.2, 13.76], [-7.5, 0.0, 13.9], [-5.11, 5.77, 14.04], [-4.83, 4.15, 14.43], [-7.99, 3.8, 14.58], [-5.57, 3.8, 15.94], [-7.25, 4.15, 16.1], [-7.53, 5.77, 16.48], [-5.08, 0.0, 16.62], [-5.11, 1.2, 16.76], [-4.83, 2.82, 17.15], [-7.99, 3.17, 17.3], [-5.57, 3.17, 18.67], [-7.25, 2.82, 18.82], [-7.53, 1.2, 19.21], [-7.5, 0.0, 19.35], [-5.11, 5.77, 19.49], [-4.83, 4.15, 19.87], [-7.99, 3.8, 20.03], [-5.56, 3.77, 21.39], [-7.25, 4.09, 21.56], [-7.56, 5.68, 22.02], [-7.48, 6.88, 21.98], [-5.05, 1.12, 21.92], [-4.8, 2.69, 22.5], [-8.0, 3.03, 22.7], [-5.56, 2.88, 24.05], [-7.24, 2.45, 24.12], [-7.44, 0.76, 24.14], [-9.58, 6.62, 24.54], [-5.16, 5.55, 24.8], [-4.86, 3.94, 25.25], [-7.95, 3.16, 25.51], [-6.84, 0.7, 52.58], [-10.27, 5.34, 52.36], [-6.36, 0.97, 50.09], [-6.55, 6.79, 49.87], [-7.97, 0.21, 47.04], [-8.17, 6.03, 46.77], [-4.24, 1.67, 44.53], [-7.67, 6.3, 44.26], [-6.82, 0.66, 41.56], [-10.24, 5.28, 41.29], [-6.31, 0.92, 39.05], [-6.52, 6.75, 38.78], [-7.97, 0.21, 36.08], [-8.17, 6.03, 35.81], [-4.24, 1.67, 33.57], [-7.67, 6.3, 33.3], [-6.97, 0.62, 30.55], [-10.36, 5.33, 30.32], [-6.55, 1.02, 27.79], [-6.65, 6.88, 27.77], [-8.05, 4.18, 52.58], [-9.07, 1.85, 52.36], [-7.56, 4.45, 50.09], [-5.34, 3.31, 49.87], [-9.18, 3.69, 47.04], [-6.96, 2.55, 46.77], [-5.45, 5.16, 44.53], [-6.46, 2.81, 44.26], [-8.03, 4.14, 41.56], [-9.04, 1.8, 41.29], [-7.52, 4.41, 39.05], [-5.31, 3.27, 38.78], [-9.18, 3.69, 36.08], [-6.96, 2.55, 35.81], [-5.45, 5.16, 33.57], [-6.46, 2.81, 33.3], [-8.27, 4.1, 30.76], [-9.22, 1.71, 30.32], [-8.0, 4.67, 28.21], [-6.61, 3.31, 26.88], [-2.61, 2.44, 52.58], [-3.63, 0.11, 52.36], [-2.12, 2.71, 50.09], [-9.57, 1.57, 49.87], [-3.74, 1.95, 47.04], [-1.52, 0.81, 46.77], [-9.68, 3.41, 44.53], [-1.02, 1.07, 44.26], [-2.59, 2.4, 41.56], [-3.6, 0.06, 41.29], [-2.08, 2.67, 39.05], [-9.54, 1.52, 38.78], [-3.74, 1.95, 36.08], [-1.52, 0.81, 35.81], [-9.68, 3.41, 33.57], [-1.02, 1.07, 33.3], [-2.89, 2.37, 30.78], [-6.15, 6.96, 30.27], [-2.31, 2.23, 28.21], [-9.59, 1.41, 27.84], [-3.82, 5.92, 52.58], [-4.83, 3.59, 52.36], [-3.33, 6.2, 50.09], [-10.78, 5.05, 49.87], [-4.95, 5.43, 47.04], [-2.73, 4.29, 46.77], [-10.89, 6.9, 44.53], [-2.23, 4.56, 44.26], [-3.8, 5.88, 41.56], [-4.8, 3.54, 41.29], [-3.29, 6.15, 39.05], [-10.75, 5.01, 38.78], [-4.95, 5.43, 36.08], [-2.73, 4.29, 35.81], [-10.89, 6.9, 33.57], [-2.23, 4.56, 33.3], [-3.91, 5.68, 30.49], [-4.98, 3.51, 30.19], [-3.26, 5.97, 27.78], [-1.96, 4.14, 26.8]], "largest_force_eV_per_A": 0.076}, "notes_on_the_results": {"warnings": ["The joined cell has rearranged, moving an atom of Ge in GeSe by 1.6 Å, and another search could end elsewhere.", "The calculated cell of GeSe differs in shape from its measured one by over 5%, so the fit and the strains may not be the real crystal's."]}, "run_times": ["structure search with the learned potential PET-MAD and D3 (178 atoms): 502 s on 16 vCPUs (AMD EPYC).", "r²SCAN+rVV10 potentials and edges of a bulk crystal in our DFT code, 2 runs (8 to 14 atoms): 5 to 7 s each on 16 vCPUs (AMD EPYC).", "HSE06 band edges of a bulk crystal in our DFT code, 2 runs (8 to 14 atoms): 10 to 16 s each on 16 vCPUs (AMD EPYC).", "r²SCAN+rVV10 relaxation of a slab in our DFT code, 3 runs (80 to 178 atoms): 44 to 447 s each on 16 vCPUs (AMD EPYC, Intel Xeon).", "r²SCAN+rVV10 single point of a slab in our DFT code, 3 runs (80 to 178 atoms): 37 to 261 s each on 16 vCPUs (Intel Xeon)."]}